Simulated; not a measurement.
{"formula": "Cs2BeTiTe4", "space_group": "Fddd", "property": "orbital make-up of the electronic states", "method": {"name": "r²SCAN+rVV10, with Löwdin's projections of the states", "program": "our DFT code", "known_error": "In our tests on 61 crystals, our DFT code and VASP agreed within 0.05 eV on a centre and 1 point on a share nine times in ten, but another choice of orbitals often changes a share by 10 to 60% of itself, and typically moves a centre by 0.1 eV, or by 0.3 for an early metal's d and 0.7 for a metal's p."}, "notes": ["Our DFT code projects the states on free atoms' orbitals, made orthogonal by Löwdin's method, and our own script averages over energy, so counts and shares are approximate.", "A shell's centre is the mean energy of the middle 80% of its filled states, over all its element's atoms, and its marks are the means around their 10% and 90% points. Its count includes its share of the bonds, so a formally empty shell has one too.", "Energies are from the valence-band top, and states are counted down to −17 eV. A shell may have gaps between its marks, so its centre is a mean and needn't be a level. Weight in a distant band can pull a mark far out, and the centre too.", "The shares of the highest filled and the lowest empty state are means over any states that are degenerate with them. Those within 0.3 eV can differ, since a flatter band nearby can outweigh that state.", "The rest of the states lies in shells that aren't named, such as most elements' outer s, or in no orbital, as between the atoms. Most metals' empty p shells aren't projected on, so their neighbours' counts and shares take in part of that weight.", "The empty d shell of Cs isn't projected on, so the other atoms' shares take in part of that weight.", "These states are calculated without spin–orbit coupling, which would split Cs 5p and Te 5p.", "The remaining notes are on the crystal's structure and ground state.", "The gap in r²SCAN+rVV10 is typically 20 to 30% too narrow, by our tests."], "values": {"filled_shells": {"Cs 5p": {"electrons_per_atom": 6.0, "centre_eV": -8.51, "lower_mark_eV": -8.6, "upper_mark_eV": -8.4}, "Ti 3d": {"electrons_per_atom": 2.8, "centre_eV": -1.71, "lower_mark_eV": -4.6, "upper_mark_eV": -1.0}, "Te 5s": {"electrons_per_atom": 1.7, "centre_eV": -10.44, "lower_mark_eV": -11.0, "upper_mark_eV": -8.0}, "Te 5p": {"electrons_per_atom": 4.6, "centre_eV": -1.79, "lower_mark_eV": -3.4, "upper_mark_eV": -0.6}}, "shares_within_0.3_eV_of_the_valence_band_top_percent": {"Te 5p": 95, "Ti 3d": 2, "the rest": 2}, "shares_within_0.3_eV_of_the_conduction_band_bottom_percent": {"Ti 3d": 82, "Te 5p": 11, "the rest": 7}, "shares_of_the_highest_filled_state_percent": {"Te 5p": 97, "Ti 3d": 1, "the rest": 2}, "shares_of_the_lowest_empty_state_percent": {"Ti 3d": 83, "Te 5p": 8, "the rest": 8}}, "structure": {"origin_choice": 2, "cell": {"a": 6.17, "b": 14.896, "c": 26.816}, "sites": [["Cs", "16g", 0.125, 0.125, 0.4464], ["Be", "8a", 0.125, 0.125, 0.125], ["Ti", "8b", 0.125, 0.125, 0.625], ["Te", "32h", 0.1126, 0.2799, 0.3213]], "relaxed_in": "r²SCAN+rVV10", "starting_structure": "a calculated one from the Alexandria database"}, "ground_state": {"method": "r²SCAN+rVV10", "program": "our DFT code", "energy_above_hull_meV_per_atom": 0, "magnetic_order": "none"}, "notes_on_the_results": {"notes": ["The highest energy at which Cs 5p holds most of the states is −8.36 eV, and the next band begins 4.10 eV above that."]}, "run_times": {"this_property": ["Our DFT code, r²SCAN+rVV10 single point with density of states (16 atoms, 5×5×5 k-mesh, 10×10×10 k-mesh for the density of states): 2.6 min on 16 vCPUs (Intel Xeon)."]}}